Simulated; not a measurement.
{"formula": "CaMo2O(PO4)2", "space_group": "Pnma", "property": "orbital make-up of the electronic states", "method": {"name": "r²SCAN+U (U = 2.7 eV on Mo), with Löwdin's projections of the states", "program": "our DFT code", "known_error": "In our tests on eleven compounds of Cr to Ni, VASP's U, which acts on other orbitals than our DFT code's, gave the d states 1 to 9 points more of the valence edge, in one made the lowest empty state another band's, and moved the d states' centre up by up to 0.4 eV and the anion's p down by up to 0.6 in the five where those were compared, while another choice of orbitals often changes a share by 10 to 60% of itself."}, "notes": ["Our DFT code projects the states on free atoms' orbitals, made orthogonal by Löwdin's method, and our own script averages over energy, so counts and shares are approximate.", "A shell's centre is the mean energy of the middle 80% of its filled states, over all its element's atoms, and its marks are the means around their 10% and 90% points. Its count includes its share of the bonds, so a formally empty shell has one too.", "What a shell has below the lowest energy that is counted, as in the 2s bands of N, O and F, is left out, so its count can be short.", "Energies are from the valence-band top, and states are counted down to −12 eV. A shell may have gaps between its marks, so its centre is a mean and needn't be a level. Weight in a distant band can pull a mark far out, and the centre too.", "The U lowers the filled states of the shell that it acts on and raises the empty ones, so these figures depend on its size.", "The shares of the highest filled and the lowest empty state are means over any states that are degenerate with them. Those within 0.3 eV can differ, since a flatter band nearby can outweigh that state.", "The rest of the states lies in shells that aren't named, such as most elements' outer s, or in no orbital, as between the atoms. Most metals' empty p shells aren't projected on, so their neighbours' counts and shares take in part of that weight.", "The empty d shell of Ca is projected on for the shares, and not for the counts.", "The d shell of Ca is wide enough to take in part of the neighbours' states, so its weight in the filled states can be too high.", "The remaining notes are on the crystal's structure and ground state.", "The gap in r²SCAN+U may be too narrow, but a U on Mo or W can also open a gap in a crystal that is really a metal.", "r²SCAN+U can choose the wrong magnetic order, or give one to a crystal that really has none."], "caution": "The crystal's structure or ground state is in some doubt; see the notes after the results.", "structure": {"cell": {"a": 14.896, "b": 6.663, "c": 7.229}, "sites": [["Ca", "4c", 0.2186, 0.25, 0.0979], ["Mo", "4a", 0, 0, 0], ["Mo", "4c", 0.1229, 0.25, 0.6357], ["P", "4c", 0.3089, 0.25, 0.5977], ["P", "4c", 0.4262, 0.25, 0.1249], ["O", "4c", 0.0634, 0.25, 0.8862], ["O", "4c", 0.2396, 0.25, 0.4371], ["O", "4c", 0.2496, 0.25, 0.7738], ["O", "4c", 0.4799, 0.25, 0.312], ["O", "4c", 0.4914, 0.25, 0.9668], ["O", "8d", 0.1339, 0.5582, 0.0961], ["O", "8d", 0.1375, 0.5685, 0.6238]], "relaxed_in": "r²SCAN+U (U = 2.7 eV on Mo)", "starting_structure": "a calculated one from the Alexandria database"}, "values": {"filled_shells": {"Mo 4d": {"electrons_per_atom": 4.0, "centre_eV": -2.98, "lower_mark_eV": -7.0, "upper_mark_eV": -0.5}, "P 3p": {"electrons_per_atom": 1.0, "centre_eV": -7.14, "lower_mark_eV": -8.0, "upper_mark_eV": -4.3}, "O 2p": {"electrons_per_atom": 5.1, "centre_eV": -4.77, "lower_mark_eV": -8.0, "upper_mark_eV": -2.4}}, "shares_within_0.3_eV_of_the_valence_band_top_percent": {"Mo 4d": 53, "O 2p": 42, "Ca 3d": 1, "the rest": 4}, "shares_within_0.3_eV_of_the_conduction_band_bottom_percent": {"Mo 4d": 83, "O 2p": 5, "Ca 3d": 1, "P 3p": 1, "the rest": 9}, "shares_of_the_highest_filled_state_percent": {"Mo 4d": 50, "O 2p": 44, "Ca 3d": 1, "the rest": 5}, "shares_of_the_lowest_empty_state_percent": {"Mo 4d": 81, "O 2p": 4, "Ca 3d": 1, "P 3p": 1, "the rest": 12}}, "ground_state": {"method": "r²SCAN+U", "program": "our DFT code", "energy_above_hull_meV_per_atom": 0, "magnetic_order": "antiferromagnetic"}, "notes_on_the_results": {"notes": ["The remaining notes are on the crystal's structure and ground state.", "In rougher runs, whose k-points may differ, another magnetic order lies only 2.3 meV per Mo above the one that is given, and has a gap in r²SCAN+U that is about 0.4 eV wider.", "A U works against bonds between atoms of Mo or W, and favours moments in their place. In this crystal, atoms of Mo or W have moments, and their polyhedra share edges or faces. Not all such neighbours really bond. But if these do, their moments, their couplings and the gap may be false, and a form with shorter bonds may be more stable. An oxide may also seem much more stable than it is: of 36 with such moments, the U lowered the energy above the hull in 28, and by over 100 meV per atom in 11."]}, "run_times": {"this_property": ["Our DFT code, r²SCAN+U single point with density of states, 2 runs (56 atoms, 48 k-points, 288-point k-mesh for the density of states, spin-polarised): 8.0 to 11 min each on 16 vCPUs (Intel Xeon).", "Of these, the runs added for the analysis of the shells (methods run: r²SCAN+U) used 2.1 vCPU-hours.", "Of these, the runs added for the analysis of the band edges (methods run: r²SCAN+U) used 3.0 vCPU-hours.", "A calculation may also rest on runs that weren't added for it."]}}